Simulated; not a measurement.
{"formula": "BaMgO2", "space_group": "P3_121", "property": "dielectric response", "method": {"name": "r²SCAN perturbation theory, at 0 K", "program": "dft", "known_error": "In our tests against measurements, in r²SCAN, electronic permittivities of main-group and closed-shell compounds were typically 4% too high (65 crystals), and static ones under 20 were 4% off (85, mostly measured at room temperature)."}, "notes": ["The indices and the reflectance, at normal incidence, hold well below the gap and above the vibrations, and the polarisability is by Clausius and Mossotti's relation. A single permittivity is a mean over directions, and the single index and the reflectance follow from the mean electronic permittivity. The principal indices are listed lowest first, and the birefringence is their spread.", "Tensors have x along a and y in the plane of a and b, and a Born tensor is that of the atom at its site's listed position, with a row for each direction of the field.", "The listed frequencies are harmonic, at Γ and transverse, with each degenerate set given once. Stability away from Γ wasn't calculated.", "The static permittivity is for a cell that keeps its shape, so it leaves out any part from a piezoelectric strain.", "The remaining notes are on the crystal's structure and ground state.", "The gap in r²SCAN is typically 20 to 30% too narrow, by our tests."], "values": {"static_permittivity": 12.2, "electronic_permittivity": 3.4, "ionic_permittivity": 8.77, "refractive_index": 1.84, "principal_refractive_indices": [1.837, 1.837, 1.859], "birefringence": 0.021, "reflectance_below_the_gap": 0.088, "electronic_polarisability_Å3_per_formula_unit": 7.21, "static_permittivity_tensor": [[11.7, 0, 0], [0, 11.7, 0], [0, 0, 13.0]], "electronic_permittivity_tensor": [[3.38, 0, 0], [0, 3.38, 0], [0, 0, 3.45]], "born_charges_e": [{"site": "Ba", "mean": 2.57, "tensor": [[2.29, 0, 0], [0, 2.85, 0.07], [0, -0.01, 2.57]]}, {"site": "Mg", "mean": 1.75, "tensor": [[1.6, 0, 0], [0, 1.85, -0.18], [0, -0.05, 1.81]]}, {"site": "O", "mean": -2.16, "tensor": [[-2.25, -0.19, 0.07], [-0.18, -2.04, -0.15], [0.14, -0.19, -2.19]]}], "infrared_active_frequencies_cm-1": [85, 103, 109, 163, 165, 188, 226, 246, 280, 347, 351, 408, 409, 421, 578, 610, 637], "permittivity_that_each_adds": [0.07, 0.06, 0.01, 2.38, 4.03, 0.01, 0.04, 0.12, 0.24, 0.57, 0.44, 0.0, 0.12, 0.17, 0.31, 0.13, 0.07], "other_optical_frequencies_cm-1": [96, 219, 280, 298, 572], "highest_polar_longitudinal_frequency_cm-1": 669}, "structure": {"cell": {"a": 5.901, "c": 6.753}, "sites": [["Ba", "3a", 0.3453, 0, "1/3"], ["Mg", "3b", 0.4248, 0, "5/6"], ["O", "6c", 0.1308, 0.702, 0.9599]], "relaxed_in": "r²SCAN", "starting_structure": "a calculated one from the Materials Project"}, "ground_state": {"method": "r²SCAN", "program": "dft", "energy_above_hull_meV_per_atom": 55, "magnetic_order": "none"}, "notes_on_the_results": {"notes": ["Of the 8.77 that the ions add to the mean permittivity, 4.03 comes from the vibration at 165 cm⁻¹ (kinetic energy 48% O, 31% Ba and 20% Mg) and 2.38 from that at 163 cm⁻¹ (52% O, 28% Ba and 20% Mg). The polar vibrations' mean frequency, weighted by what each adds and taken over inverse squares, is 183 cm⁻¹.", "The lowest optical vibration's kinetic energy is 85% Ba and 12% O, and the highest one's 78% O and 22% Mg."]}, "run_times": {"this_property": ["r²SCAN DFPT Γ-point phonons, permittivity and Born charges with their ground state (12 atoms, 4×4×4 k-mesh, further k-points of its own for the field's response): 39 s on 4 vCPUs (AMD EPYC 9R45)."]}}